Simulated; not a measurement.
{"material": "amorphous SiO₂/largely crystalline HfO₂ with an oxide layer of 75% Nb and 25% Ac", "family": "dipole layers between amorphous silica and largely crystalline hafnia", "design": {"dopant": "Ac", "codopant": "Nb", "share": 75}, "added_cations_1e14_per_cm2": {"Ac": 1.81, "Nb": 5.44}, "method": "Learned potentials made this structure. NEP89 quenched the two films, and PET-MAD relaxed them, and then, with every mass set to 25 u, melted the middle of the stack at 5000 K, held it at 3200 K for 4.5 ps, cooled it to 1400 K in 9 ps and then to 100 K, and relaxed it. r²SCAN at 500 eV (PAW, Γ point, dipole correction) then relaxed it for up to 12 steps, towards 0.12 eV/Å. Atoms tagged 0 stayed where the potentials put them, and those tagged 2 moved as one body. The undoped stacks' and crystalline oxides' values were calculated beforehand in the DFT code, with the same PAW files. A threshold shift is the vacuum step of a blank, which is the same stack with a layer of HfO₂, less this stack's.", "check_against_measurements": "This method missed its check: for six elements, differences between mean shifts were 0.32 V off, where 0.25 was allowed and predicting no change gives 0.44. That supports a large change's direction, and not its size. The other quantities are unchecked. No measured shift was compared for Ac. No measured shift was compared for Nb.", "limits": "There is no silicon channel, gate metal or fixed charge, and the layer was put at the interface by hand. The potentials have no explicit long-range electrostatics. PET-MAD's energies favour large dipoles more than r²SCAN's do, so it probably exaggerates differences between layers. The slab's free faces can set its gap. The melt's height is fixed by an assumed volume for each oxide, which the added thickness mostly repeats.", "note": "This is one small glass. Its step scatters from glass to glass by 0.6 to 1.2 V, depending on the layer, so only the mean of many is a prediction. A state's shares are as the DFT code divides it among the atoms, and another division would give other shares.", "zero_of_the_shifts": "The blank only adds HfO₂ to HfO₂, which should shift nothing, yet its vacuum step lies 0.26 ± 0.05 V from that of the stack with no layer, for an unknown cause. So the zero of these shifts is unsure by about that much, and those from the blank were mostly more negative than the measured ones. This layer's mean shift is negative from the blank and positive from the stack with no layer, so the calculation doesn't show which way it moves a threshold.", "threshold_shift_of_all_cells_V": {"mean": -0.181, "standard_error": 0.074, "cells": 128, "mean_from_the_stack_with_no_layer": 0.084}, "r2SCAN": {"vacuum_step_hafnia_less_silica_eV": -0.81, "slab_gap_eV": 3.157, "highest_filled_state_shares": {"Si": 0.0, "O": 0.95, "Hf": 0.04, "Ac": 0.0, "Nb": 0.0}, "lowest_empty_state_shares": {"Si": 0.0, "O": 0.3, "Hf": 0.05, "Ac": 0.0, "Nb": 0.65}, "threshold_shift_V": -0.734, "largest_force_left_eV_per_angstrom": 0.09, "dopants": {"Ac": {"effective_coordination_number": 5.0, "oxygen_bond_angstrom": 2.5, "share_of_its_oxygens_on_Si": 0.27, "share_of_its_oxygens_on_Hf": 0.55}, "Nb": {"effective_coordination_number": 4.73, "oxygen_bond_angstrom": 1.927, "share_of_its_oxygens_on_Si": 0.15, "share_of_its_oxygens_on_Hf": 0.73}}, "Si_O_Si_bridges": 45, "oxygens_on_one_Si": 6, "O_O_bonds": 0}, "structure_from_the_learned_potentials": {"cell_angstrom": [10.5, 10.5, 30.0], "elements": "Si O Si Si Si O O O O Si O O Si O O O O O Si O O Si O O Si Si O Si O Si O O O O Si O O Si O Si O O O Si Si O Si Si Si O Si O O O Si O O O O O O O O Si O O O O O Si O O Hf O Hf O O O O O O Hf O O O Hf Hf O Hf O O Hf Hf Hf O O Hf O Hf O O Hf Hf Hf O Hf O O O Hf O O Hf Hf Hf O O O O O O Hf O O Hf O O O O O O O O O O Hf O O Hf Hf O O O O Ac O O O O O Nb O O Nb O O O O O Nb O O Nb Ac O O Nb Nb O O", "tags": "00001001110001000001110011011001110110111000011011000011100110111100100022121212221221212222211121112112212222112212212112211122222111111211111111111111111111111111111111", "positions_angstrom": [[8.664, 9.329, 6.432], [10.185, 8.838, 6.372], [7.684, 6.596, 6.286], [7.259, 2.282, 8.711], [8.883, 8.512, 11.272], [2.057, 10.131, 6.354], [5.978, 1.662, 7.918], [2.784, 5.61, 11.577], [4.574, 7.427, 12.121], [2.802, 2.383, 9.264], [9.453, 3.037, 5.439], [3.985, 9.291, 7.829], [4.941, 5.082, 6.459], [10.317, 0.278, 9.766], [10.035, 4.465, 7.688], [1.264, 8.725, 8.417], [8.048, 9.364, 7.952], [1.68, 3.224, 8.485], [7.469, 8.053, 8.752], [3.765, 9.959, 12.594], [3.545, 7.327, 9.663], [2.167, 10.062, 12.586], [6.226, 5.941, 5.942], [8.746, 0.332, 5.822], [5.274, 4.359, 9.368], [3.995, 6.468, 10.949], [8.416, 2.32, 7.596], [9.133, 0.892, 10.751], [4.169, 3.205, 9.486], [5.539, 1.998, 6.372], [4.389, 0.881, 6.102], [0.57, 6.278, 12.616], [8.792, 10.083, 11.714], [7.824, 1.33, 9.897], [3.386, 0.126, 7.143], [2.237, 1.998, 10.701], [0.603, 5.013, 10.163], [2.026, 5.938, 6.306], [10.198, 8.217, 10.395], [4.976, 9.063, 12.032], [6.762, 3.703, 9.331], [6.88, 1.986, 5.449], [7.811, 8.13, 5.684], [4.512, 8.522, 9.13], [0.859, 4.606, 8.602], [9.434, 2.116, 11.77], [2.298, 2.45, 12.258], [1.22, 8.806, 6.796], [1.221, 5.138, 11.662], [5.162, 5.366, 10.648], [9.922, 4.499, 6.059], [8.8, 5.603, 5.663], [1.813, 5.718, 7.907], [5.887, 7.891, 8.611], [9.586, 6.379, 13.271], [1.212, 3.704, 12.426], [5.553, 4.167, 16.039], [4.932, 5.23, 8.062], [3.539, 5.602, 5.84], [1.742, 9.578, 11.069], [3.725, 2.984, 12.696], [0.9, 5.006, 5.542], [4.945, 9.412, 10.423], [0.702, 9.37, 9.835], [7.679, 8.043, 10.339], [8.266, 6.681, 17.553], [4.967, 3.49, 6.148], [1.839, 7.519, 6.053], [1.724, 1.085, 12.96], [8.409, 1.913, 6.025], [7.998, 6.759, 7.9], [3.024, 1.074, 8.386], [6.203, 5.161, 23.036], [7.315, 3.411, 22.745], [1.828, 1.32, 19.089], [10.036, 10.408, 22.548], [2.848, 10.074, 19.806], [7.646, 1.662, 24.559], [8.951, 9.074, 16.996], [4.837, 1.658, 24.511], [10.035, 3.404, 22.543], [3.539, 10.408, 24.134], [3.226, 4.47, 17.9], [2.067, 10.407, 22.742], [7.316, 10.413, 22.746], [7.14, 2.798, 15.77], [0.951, 1.658, 23.024], [6.129, 5.188, 20.833], [0.953, 8.658, 23.027], [2.395, 8.659, 24.557], [2.394, 1.661, 24.55], [8.791, 3.408, 24.132], [0.953, 5.157, 23.025], [10.078, 3.405, 20.392], [9.625, 3.295, 14.907], [5.353, 9.91, 18.59], [6.204, 8.662, 23.034], [9.178, 2.371, 18.959], [4.838, 6.801, 20.412], [7.857, 10.249, 19.102], [4.787, 10.411, 22.551], [1.757, 8.615, 18.81], [2.09, 5.327, 19.287], [8.79, 10.41, 24.134], [7.648, 5.159, 24.561], [10.01, 3.205, 17.112], [10.089, 1.659, 24.504], [4.837, 5.16, 24.51], [2.065, 6.908, 22.743], [6.201, 1.661, 23.034], [8.577, 1.505, 16.529], [0.726, 5.21, 20.906], [3.54, 6.907, 24.135], [3.537, 3.408, 24.134], [9.323, 0.388, 18.027], [10.034, 6.907, 22.544], [4.837, 8.658, 24.507], [0.657, 1.603, 17.327], [2.394, 5.158, 24.556], [5.77, 3.672, 18.664], [5.942, 1.644, 20.924], [8.793, 6.908, 24.135], [7.647, 8.664, 24.561], [0.834, 1.846, 20.806], [4.895, 3.375, 20.439], [3.305, 6.936, 15.004], [4.786, 6.908, 22.55], [10.089, 5.156, 24.5], [4.786, 3.408, 22.552], [2.066, 3.41, 22.739], [10.089, 8.653, 24.503], [3.998, 9.77, 15.155], [0.766, 8.268, 20.796], [0.523, 10.181, 18.874], [3.149, 3.434, 15.39], [7.239, 8.616, 18.237], [0.882, 3.679, 18.824], [7.315, 6.912, 22.751], [4.732, 0.052, 20.422], [7.207, 5.125, 18.712], [1.033, 8.06, 16.635], [5.546, 8.667, 20.894], [7.844, 1.514, 14.022], [5.593, 1.569, 16.235], [4.545, 4.751, 13.892], [6.97, 3.774, 13.93], [6.053, 6.854, 18.772], [3.564, 4.994, 20.568], [3.107, 7.168, 19.36], [0.118, 5.178, 16.715], [4.708, 10.377, 16.827], [3.102, 9.172, 17.293], [8.05, 4.037, 17.135], [9.956, 6.859, 16.731], [1.599, 9.115, 13.808], [8.848, 7.725, 12.675], [6.288, 9.282, 12.884], [8.833, 5.095, 19.938], [6.332, 9.315, 16.409], [2.574, 8.498, 15.401], [0.462, 6.817, 18.76], [3.471, 1.401, 17.533], [8.732, 3.115, 13.331], [7.858, 9.711, 14.526], [8.487, 7.837, 19.924], [9.533, 6.835, 14.837], [4.103, 3.192, 16.878], [9.918, 6.948, 20.496], [3.539, 1.982, 20.066], [8.902, 5.015, 12.788]]}, "structure_after_r2SCAN": {"cell_angstrom": [10.5, 10.5, 30.0], "elements": "Si O Si Si Si O O O O Si O O Si O O O O O Si O O Si O O Si Si O Si O Si O O O O Si O O Si O Si O O O Si Si O Si Si Si O Si O O O Si O O O O O O O O Si O O O O O Si O O Hf O Hf O O O O O O Hf O O O Hf Hf O Hf O O Hf Hf Hf O O Hf O Hf O O Hf Hf Hf O Hf O O O Hf O O Hf Hf Hf O O O O O O Hf O O Hf O O O O O O O O O O Hf O O Hf Hf O O O O Ac O O O O O Nb O O Nb O O O O O Nb O O Nb Ac O O Nb Nb O O", "tags": "00001001110001000001110011011001110110111000011011000011100110111100100022121212221221212222211121112112212222112212212112211122222111111211111111111111111111111111111111", "positions_angstrom": [[8.664, 9.329, 6.432], [10.185, 8.838, 6.372], [7.684, 6.596, 6.286], [7.259, 2.282, 8.711], [8.891, 8.417, 11.253], [2.057, 10.131, 6.354], [5.978, 1.662, 7.918], [2.77, 5.54, 11.521], [4.471, 7.427, 12.116], [2.787, 2.371, 9.273], [9.453, 3.037, 5.439], [3.985, 9.291, 7.829], [4.941, 5.082, 6.459], [10.292, 0.206, 9.721], [10.035, 4.465, 7.688], [1.264, 8.725, 8.417], [8.048, 9.364, 7.952], [1.68, 3.224, 8.485], [7.469, 8.053, 8.752], [3.74, 9.973, 12.599], [3.546, 7.311, 9.636], [2.138, 9.97, 12.582], [6.226, 5.941, 5.942], [8.746, 0.332, 5.822], [5.259, 4.355, 9.374], [3.962, 6.454, 10.936], [8.416, 2.32, 7.596], [9.109, 0.797, 10.709], [4.145, 3.208, 9.507], [5.539, 1.998, 6.372], [4.389, 0.881, 6.102], [0.529, 6.152, 12.601], [8.796, 9.985, 11.675], [7.804, 1.284, 9.868], [3.386, 0.126, 7.143], [2.171, 1.92, 10.663], [0.573, 4.966, 10.159], [2.026, 5.938, 6.306], [10.206, 8.139, 10.373], [4.932, 9.043, 12.035], [6.752, 3.698, 9.328], [6.88, 1.986, 5.449], [7.811, 8.13, 5.684], [4.512, 8.522, 9.13], [0.859, 4.606, 8.602], [9.447, 2.007, 11.716], [2.267, 2.324, 12.232], [1.22, 8.806, 6.796], [1.224, 5.044, 11.649], [5.157, 5.37, 10.646], [9.922, 4.499, 6.059], [8.8, 5.603, 5.663], [1.813, 5.718, 7.907], [5.887, 7.891, 8.611], [9.512, 6.176, 13.173], [1.244, 3.621, 12.418], [5.401, 3.659, 15.968], [4.932, 5.23, 8.062], [3.539, 5.602, 5.84], [1.743, 9.516, 11.05], [3.736, 2.79, 12.591], [0.9, 5.006, 5.542], [4.91, 9.408, 10.425], [0.693, 9.319, 9.835], [7.674, 7.982, 10.326], [8.089, 6.128, 17.418], [4.967, 3.49, 6.148], [1.839, 7.519, 6.053], [1.65, 0.982, 12.945], [8.409, 1.913, 6.025], [7.998, 6.759, 7.9], [3.024, 1.074, 8.386], [6.04, 4.555, 22.87], [7.152, 2.805, 22.58], [1.693, 0.732, 18.923], [9.873, 9.802, 22.382], [2.696, 9.495, 19.646], [7.482, 1.056, 24.394], [8.822, 8.529, 16.925], [4.674, 1.052, 24.346], [9.872, 2.798, 22.378], [3.376, 9.802, 23.969], [3.051, 3.816, 17.799], [1.904, 9.801, 22.577], [7.154, 9.807, 22.58], [6.993, 2.342, 15.645], [0.788, 1.052, 22.859], [5.974, 4.603, 20.665], [0.79, 8.052, 22.862], [2.232, 8.053, 24.391], [2.231, 1.055, 24.385], [8.628, 2.802, 23.967], [0.79, 4.551, 22.86], [9.917, 2.829, 20.237], [9.649, 2.891, 14.817], [5.187, 9.329, 18.438], [6.041, 8.056, 22.868], [9.004, 1.804, 18.82], [4.669, 6.215, 20.245], [7.671, 9.7, 18.979], [4.624, 9.805, 22.386], [1.6, 8.056, 18.656], [1.94, 4.758, 19.143], [8.627, 9.804, 23.969], [7.484, 4.553, 24.396], [9.901, 2.696, 16.955], [9.926, 1.053, 24.338], [4.674, 4.554, 24.344], [1.902, 6.302, 22.578], [6.038, 1.055, 22.869], [8.426, 0.932, 16.336], [0.58, 4.619, 20.752], [3.376, 6.301, 23.97], [3.374, 2.802, 23.969], [9.149, -0.128, 17.933], [9.871, 6.301, 22.378], [4.674, 8.052, 24.341], [0.507, 1.061, 17.192], [2.231, 4.552, 24.39], [5.656, 3.086, 18.521], [5.79, 1.054, 20.759], [8.63, 6.302, 23.97], [7.484, 8.058, 24.395], [0.693, 1.284, 20.621], [4.744, 2.779, 20.268], [3.056, 6.456, 14.835], [4.623, 6.303, 22.385], [9.926, 4.55, 24.335], [4.623, 2.802, 22.386], [1.903, 2.804, 22.573], [9.926, 8.047, 24.338], [3.935, 9.169, 15.006], [0.613, 7.682, 20.648], [0.363, 9.619, 18.718], [3.006, 2.957, 15.219], [7.074, 8.067, 18.101], [0.659, 3.181, 18.648], [7.152, 6.306, 22.585], [4.584, -0.535, 20.266], [7.049, 4.572, 18.59], [0.883, 7.588, 16.522], [5.394, 8.069, 20.729], [7.729, 1.319, 13.861], [5.466, 1.029, 16.057], [4.526, 4.515, 13.861], [6.981, 3.612, 13.972], [5.872, 6.278, 18.612], [3.408, 4.409, 20.414], [2.949, 6.588, 19.18], [-0.045, 4.709, 16.562], [4.599, 9.828, 16.661], [2.966, 8.645, 17.128], [7.948, 3.483, 17.033], [9.787, 6.382, 16.634], [1.553, 8.936, 13.718], [8.825, 7.57, 12.619], [6.276, 9.191, 12.84], [8.677, 4.536, 19.818], [6.23, 8.774, 16.283], [2.397, 8.044, 15.266], [0.289, 6.269, 18.616], [3.329, 0.819, 17.35], [8.68, 2.915, 13.284], [7.867, 9.474, 14.526], [8.317, 7.264, 19.802], [9.39, 6.515, 14.752], [3.935, 2.614, 16.682], [9.746, 6.363, 20.351], [3.397, 1.391, 19.895], [8.854, 4.814, 12.673]]}, "run_times": ["melt and quench of 2 cells with the learned potential PET-MAD, 64 runs (170 atoms): 3,037 to 6,193 s each on 4 vCPUs (AMD EPYC, Intel Xeon).", "r²SCAN relaxation, 128 runs (170 atoms): 350 to 2,711 s each on 16 vCPUs (AMD EPYC, Intel Xeon).", "HSE06 single point, 4 runs (170 atoms): 1,071 to 3,193 s each on 16 vCPUs (AMD EPYC, Intel Xeon)."]}